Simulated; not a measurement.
{"formula": "Sr2ScSbO6", "space_group": "P2_1/c", "property": "surface energy and band edges", "of": {"face": "(1 0 -1)", "termination": "O, with O at 0.08 Å and O at 1.01 Å beneath it as cut"}, "method": {"name": "r²SCAN on a slab, with HSE06 for the band edges that are marked so", "program": "dft", "known_error": "In our tests on ten faces, ionisation energies were on average 0.4 eV off in HSE06 and 0.8 in r²SCAN, and up to 1.1 and 1.7 too low (MgO), and seven faces' affinities 0.3 and 0.4 eV off on average, and up to 0.9 and 1.2; the surface energy is untested."}, "notes": ["The band edges are the crystal's own, and leave out the face's states in the gap.", "The cut parts a slightly buckled plane of atoms, and a face that ends in the whole plane can have very different values.", "The cut breaks 17.5 Sr–O (2.55 to 3.16 Å), 4.4 Sb–O (1.98 Å) and 4.4 Sc–O (2.09 Å) bonds per nm², besides 8.7 Sr–O (3.20 to 3.21 Å) contacts, for the two new faces together.", "The slab is bare and stoichiometric. A learned potential (PET-OMat) chose its cut and starting positions, from which r²SCAN relaxed it, with its middle held. A reconstruction may have been missed.", "The values leave out spin–orbit coupling.", "The remaining notes are on the crystal's structure and ground state.", "The gap in r²SCAN is typically 20 to 30% too narrow, by our tests."], "caution": "Some of these results are doubtful; see the notes after them.", "structure": {"cell": {"a": 5.7, "b": 5.689, "c": 9.848, "beta": 125.3}, "sites": [["Sr", "4e", 0.254, 0.0167, 0.7503], ["Sc", "2a", 0, 0, 0], ["Sb", "2d", 0.5, 0, 0.5], ["O", "4e", 0.2001, 0.0074, 0.2568], ["O", "4e", 0.2641, 0.7212, 0.0296], ["O", "4e", 0.3098, 0.2333, 0.0297]], "relaxed_in": "r²SCAN", "starting_structure": "a calculated one from the Materials Project", "slab": {"atoms": 60, "thickness_A": 17.1, "surface_cell": {"a": 5.69, "b": 8.04, "gamma": 90.0}}}, "values": {"surface_energy_J_per_m2": 1.51, "ionisation_energy_eV": 6.69, "electron_affinity_eV": 2.15, "ionisation_energy_hse06_eV": 7.44, "electron_affinity_hse06_eV": 1.74, "gap_at_face_eV": 2.82, "filled_surface_states_above_valence_top_eV": 0.4, "empty_surface_states_below_conduction_bottom_eV": 1.31, "tensile_surface_stress_averaged_over_directions_N_per_m": 0.8, "outer_atoms_move_out_from_slab_middle_A": {"O": -0.35}}, "ground_state": {"method": "r²SCAN", "program": "dft", "energy_above_hull_meV_per_atom": 0, "magnetic_order": "none"}, "notes_on_the_results": {"notes": ["The surface stress isn't converged with thickness: a thinner slab gives 0.5 N/m."]}, "run_times": {"this_property": ["The learned potential PET-OMat, first guess at the structure, which DFT may not use (20 atoms): 10 s on 4 vCPUs (Intel Xeon).", "The learned potential PET-OMat, screening and relaxations of candidate slabs, 3 runs (at most 128 atoms): from 83 s (1 face) to 11 min (14 faces) on 16 vCPUs (AMD EPYC), summing to 15 min.", "r²SCAN single point, 6 runs (cell with vacuum): from 11 s (40 atoms, 12 k-points) to 72 s (60 atoms, 12 k-points) on 16 vCPUs, summing to 3.6 min.", "r²SCAN single point, 4 runs (40 atoms, cell with vacuum): from 49 s (6 k-points) to 83 s (12 k-points) on 4 vCPUs (Intel Xeon), summing to 4.2 min.", "r²SCAN single point, 3 runs (20 atoms): from 9 s (48 k-points) to 15 s (60 k-points) on 4 vCPUs (AMD EPYC), summing to 39 s.", "r²SCAN relaxation in a fixed cell, 2 runs (40 atoms, cell with vacuum): 4 s (6 k-points, 7 steps) and 4 s (9 k-points, 6 steps) on one H100 GPU.", "r²SCAN relaxation in a fixed cell, 4 runs (cell with vacuum): from 15 s (60 atoms, 6 k-points, 5 steps) to 43 s (60 atoms, 6 k-points, 8 steps) on 16 vCPUs, summing to 99 s.", "r²SCAN single point with band energies, 3 runs (60 atoms, cell with vacuum): from 44 s (12 k-points, bands at 22 k-points) to 4.3 min (16 k-points, bands at 38 k-points) on 16 vCPUs, summing to 7.0 min.", "r²SCAN single point with band energies, 2 runs (20 atoms, bands at 1 k-point): 13 s (24 k-points) and 16 s (36 k-points) on 4 vCPUs (Intel Xeon).", "HSE06 single point with band energies (20 atoms, 24 k-points, bands at 3 k-points): 23 s on 16 vCPUs (Intel Xeon).", "HSE06 single point, 3 runs (40 atoms, cell with vacuum): from 36 s (9 k-points) to 2.1 min (6 k-points) on 16 vCPUs, summing to 4.6 min.", "Together these used 8.9 vCPU-hours and 9 s of an H100.", "These runs were for 3 cuts of its faces together."]}}